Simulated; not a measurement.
{"formula": "Ba3TiSn2O9", "space_group": "P-3m1", "property": "relaxed structure and formation energy", "method": {"name": "r²SCAN", "program": "dft", "known_error": "On oxides and halides in our tests, it missed measured formation enthalpies by 0.07 eV per atom and volumes by 1% on average. Its competing phases and elements may have used any of our builds. Put on one zero, their energies agreed within 0.13 meV per atom in nine of ten, but about one magnetic run in fifty ended in another state."}, "notes": ["A learned potential took the relaxation's first steps, and DFT finished it. No distortion of lower symmetry was looked for, except any that an order of spins or orbitals brings, so the crystal may be unstable against one.", "The values with spin–orbit coupling rest on a further run, with no atom moved. All the others leave it out.", "The hull is built from a list of measured and predicted phases of these elements, in the same method. Most of those were relaxed by a learned potential and then loosely by DFT, which in a few left the potential's cell as it was.", "In our tests the cohesive energies of 22 transition metals missed by 0.4 eV per atom on average, and a compound carries its elements' errors in proportion.", "A label such as Ba1 counts that element's sites, in the structure's order.", "Our list of phases has no other structure of this formula, so none was compared.", "In a wide-gap oxide of Ti, V, Nb, Ta, Mo or W, the gap in r²SCAN is typically 0 to 15% below the measured edge of absorption, by our tests."], "values": {"formation_energy_eV_per_atom": -2.779, "energy_above_hull_meV_per_atom": 0, "cohesive_energy_eV_per_atom": 5.64, "band_gap_eV": 3.3, "gap_is_direct": false, "least_direct_gap_eV": 3.55, "density_g_per_cm3": 6.83, "volume_Å3_per_atom": 13.63, "magnetic_order": "none", "formation_energy_with_spin_orbit_eV_per_atom": -2.776, "band_gap_with_spin_orbit_eV": 3.3, "least_direct_gap_with_spin_orbit_eV": 3.54, "dimensions_of_bonding": 3, "is_polar": false, "nearest_neighbours_Å": {"Ti–O": 1.99, "Sn–O": 2.06, "Ba–O": 2.87}, "neighbours": {"Ba1": "12 O (6 at 2.89 and 6 at 2.90 Å) [BaO₁₂ cuboctahedron]", "Ba2": "12 O (3 at 2.87, 6 at 2.89 and 3 at 2.90 Å) [BaO₁₂ cuboctahedron]", "Ti": "6 O at 1.99 Å [TiO₆ octahedron]", "Sn": "6 O (3 at 2.06 and 3 at 2.08 Å) [SnO₆ octahedron]", "O1": "2 Sn at 2.06 Å (180° apart) and 4 Ba (2 at 2.89 and 2 at 2.90 Å)", "O2": "1 Ti at 1.99 Å, 1 Sn at 2.08 Å (Ti–O–Sn 180°) and 4 Ba (1 at 2.87, 2 at 2.89 and 1 at 2.90 Å)"}, "shortest_distances_of_other_pairs_Å": {"Ba–Sn": 3.5, "Ba–Ti": 3.53}, "lowest_mixture_of_other_formulas": [{"formula": "Ba2TiSnO6", "space_group": "Fm-3m", "share_of_atoms": 0.667, "formation_energy_eV_per_atom": -2.938, "structure_is_from": "Alexandria"}, {"formula": "BaSnO3", "space_group": "Pm-3m", "share_of_atoms": 0.333, "formation_energy_eV_per_atom": -2.463, "structure_is_from": "the Materials Project"}], "energy_above_that_mixture_meV_per_atom": 0}, "structure": {"cell": {"a": 5.777, "c": 7.077}, "sites": [["Ba", "1a", 0, 0, 0], ["Ba", "2d", "1/3", "2/3", 0.3347], ["Ti", "1b", 0, 0, 0.5], ["Sn", "2d", "1/3", "2/3", 0.829], ["O", "3e", 0.5, 0, 0], ["O", "6i", 0.1626, 0.8374, 0.6613]], "relaxed_in": "r²SCAN", "before_relaxation": {"source": "a calculated one from the Alexandria database", "space_group": "P-3m1", "cell": {"a": 5.849, "c": 7.165}, "sites": [["Ba", "1a", 0, 0, 0], ["Ba", "2d", "1/3", "2/3", 0.3343], ["Ti", "1b", 0, 0, 0.5], ["Sn", "2d", "1/3", "2/3", 0.8283], ["O", "3e", 0.5, 0, 0], ["O", "6i", 0.1622, 0.8378, 0.6608]]}}, "notes_on_the_results": {"notes": ["Through its 12 O, Ba1 shares faces with 6 Ba, 2 Ti and 6 Sn, and corners with 12 Ba. Through its 12 O, Ba2 shares faces with 6 Ba, 3 Ti and 5 Sn, and corners with 12 Ba. Through its 6 O, Ti shares faces with 8 Ba, and corners with 6 Sn. Through its 6 O, Sn shares faces with 8 Ba, and corners with 3 Ti and 3 Sn (Sn–O–Sn 180°).", "The formation energy is relative to bcc Ba, ω-Ti (lower in r²SCAN than its usual form), grey Sn and O₂ molecules.", "The relaxed crystal is itself among the listed phases, one from Alexandria.", "No moments survive from a start with parallel spins.", "The band gap is indirect, from A to Γ. The least direct gap lies at A."]}, "run_times": {"relaxation_and_ground_state": ["The learned potential PET-MAD, first guess at the structure, which DFT may not use (15 atoms): 14 s on 4 vCPUs (AMD EPYC).", "r²SCAN single point, 3 runs (15 atoms): from 7 s (36 k-points) to 16 s (243 k-points) on 4 vCPUs (AMD EPYC), summing to 39 s.", "r²SCAN relaxation (15 atoms, 4×4×4 k-mesh, 5 steps): 12 s on 4 vCPUs (AMD EPYC).", "r²SCAN single point with band energies, 3 runs (15 atoms, 4×4×4 k-mesh): from 10 s (bands at 12 k-points) to 15 s (bands at 39 k-points) on 4 vCPUs (AMD EPYC), summing to 36 s.", "r²SCAN+SOC single point with band energies (15 atoms, 36 k-points, bands at 8 k-points): 7 s on 16 vCPUs (AMD EPYC).", "Together these used 8.6 vCPU-minutes."]}}